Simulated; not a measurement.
{"formula": "Al2HfO5", "space_group": "Cmcm", "property": "relaxed structure and formation energy", "method": {"name": "r²SCAN", "program": "dft", "known_error": "On oxides and halides in our tests, it missed measured formation enthalpies by 0.07 eV per atom and volumes by 1% on average. Its competing phases and elements may have used any of our builds. Put on one zero, their energies agreed within 0.13 meV per atom in nine of ten, but about one magnetic run in fifty ended in another state."}, "notes": ["A learned potential took the relaxation's first steps, and DFT finished it. No distortion of lower symmetry was looked for, except any that an order of spins or orbitals brings, so the crystal may be unstable against one.", "The values with spin–orbit coupling rest on a further run, with no atom moved. All the others leave it out.", "The hull is built from a list of measured and predicted phases of these elements, in the same method. Most of those were relaxed by a learned potential and then loosely by DFT, which in a few left the potential's cell as it was.", "In our tests the cohesive energies of 22 transition metals missed by 0.4 eV per atom on average, and a compound carries its elements' errors in proportion.", "A label such as O1 counts that element's sites, in the structure's order.", "The formation energy is relative to fcc Al, hcp Hf and O₂ molecules.", "Our list of phases has no other structure of this formula, so none was compared.", "The relaxed crystal is itself among the listed phases, one from the Materials Project.", "The gap in r²SCAN is typically 20 to 30% too narrow, by our tests."], "structure": {"cell": {"a": 3.634, "b": 9.515, "c": 10.216}, "sites": [["Al", "8f", 0, 0.1368, 0.0474], ["Hf", "4c", 0, 0.8119, 0.25], ["O", "4c", 0, 0.2224, 0.25], ["O", "8f", 0, 0.0403, 0.6127], ["O", "8f", 0, 0.3102, 0.5618]], "relaxed_in": "r²SCAN", "before_relaxation": {"source": "a calculated one from the Materials Project", "space_group": "Cmcm", "cell": {"a": 3.664, "b": 9.608, "c": 10.288}, "sites": [["Al", "8f", 0, 0.1369, 0.0474], ["Hf", "4c", 0, 0.8128, 0.25], ["O", "4c", 0, 0.2249, 0.25], ["O", "8f", 0, 0.04, 0.6131], ["O", "8f", 0, 0.3095, 0.5627]]}}, "values": {"formation_energy_eV_per_atom": -3.397, "energy_above_hull_meV_per_atom": 96, "cohesive_energy_eV_per_atom": 6.87, "band_gap_eV": 5.82, "gap_is_direct": true, "least_direct_gap_eV": 5.82, "density_g_per_cm3": 5.87, "volume_Å3_per_atom": 11.04, "magnetic_order": "none", "formation_energy_with_spin_orbit_eV_per_atom": -3.396, "band_gap_with_spin_orbit_eV": 5.82, "least_direct_gap_with_spin_orbit_eV": 5.82, "dimensions_of_bonding": 3, "is_polar": false, "nearest_neighbours_Å": {"Al–O": 1.81, "Hf–O": 1.99}, "neighbours": {"Al": "6 O at 1.81 to 2.22 Å", "Hf": "6 O (2 at 1.99, 2 at 2.01 and 2 at 2.25 Å)", "O1": "2 Hf at 2.01 Å (130° apart) and 2 Al at 2.22 Å", "O2": "2 Al at 1.81 and 1.88 Å and 1 Hf at 1.99 Å", "O3": "3 Al (2 at 1.89 and 1 at 1.99 Å) and 1 Hf at 2.25 Å"}, "shortest_distances_of_other_pairs_Å": {"Al–Al": 2.78, "Al–Hf": 3.08, "Hf–Hf": 3.63}, "lowest_mixture_of_other_formulas": [{"formula": "Al2O3", "space_group": "R-3c", "share_of_atoms": 0.625, "formation_energy_eV_per_atom": -3.308, "structure_is_from": "the Materials Project"}, {"formula": "HfO2", "space_group": "P2_1/c", "share_of_atoms": 0.375, "formation_energy_eV_per_atom": -3.802, "structure_is_from": "the Materials Project"}], "energy_above_that_mixture_meV_per_atom": 96}, "notes_on_the_results": {"notes": ["Through its 6 O, Al shares edges with 3 Al and 3 Hf, and corners with 3 Al (Al–O–Al 137 to 148°) and 1 Hf. Through its 6 O, Hf shares edges with 6 Al, and corners with 2 Al and 2 Hf (Hf–O–Hf 130°).", "No moments survive from a start with parallel spins.", "The band gap is direct, at Γ."]}, "run_times": {"relaxation_and_ground_state": ["The learned potential PET-MAD, first guess at the structure, which DFT may not use (16 atoms): 10 s on 4 vCPUs (AMD EPYC).", "r²SCAN single point, 3 runs (16 atoms): from 6 s (40 k-points) to 15 s (240 k-points) on 4 vCPUs (AMD EPYC), summing to 32 s.", "r²SCAN relaxation (16 atoms, 80 k-points, 6 steps): 8 s on 16 vCPUs (AMD EPYC).", "r²SCAN single point with band energies (16 atoms, 80 k-points, bands at 84 k-points): 5 s on 16 vCPUs (AMD EPYC).", "r²SCAN single point with band energies (16 atoms, 80 k-points, bands at 4 k-points): 7 s on 4 vCPUs (AMD EPYC).", "r²SCAN+SOC single point with band energies (16 atoms, 40 k-points, bands at 11 k-points): 7 s on 16 vCPUs (AMD EPYC).", "Together these used 8.6 vCPU-minutes."]}}